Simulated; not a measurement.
{"fragment": "CpH", "formula": "C5H6", "abbreviations": {"CpH": "cyclopentadiene, C5H6"}, "face": "NiSi(111)", "about": "Part of a network of reactions for the thermal atomic layer deposition of NiSi on itself. The slab was cut from the crystal at rev-vdW-DF2's lattice (a = 5.156, b = 3.364, c = 5.600 Å), and is 8.2 Å thick, with its lowest 57% of atoms held and Ni and Si outermost. In rev-vdW-DF2 it had the lowest surface energy, by only 1 to 3%, of 39 endings of 9 low-index faces that aren't polar, each in its smallest cell, at chemical potentials midway between those of the film's equilibria with its two neighbouring solids. In rev-vdW-DF2's tests of this slab with Cl, CO and an adatom, a finer k-mesh than the energies' moved an energy of adsorption by up to 0.01 eV (0.8%), a wider cell (where the site was the same) by 0.009 eV (0.7%), and more held layers by 0.03 eV (2.3%), where the percentages are of those energies' mean size.", "method": "Plane-wave PAW DFT. rev-vdW-DF2 made the structures and vibrations, from starts that learned potentials proposed, and r²SCAN+rVV10, optB88-vdW and RPBE are single points on those structures. optB88-vdW is close kin to rev-vdW-DF2, so their agreement shows little, and RPBE has no dispersion, so it binds large fragments too weakly. A star marks what is adsorbed. Each fragment is alone in its cell on a clean face, where a film that grows is crowded and rough. Energies are electronic, with no zero-point energy unless they say so. The slab is Ni42Si48, with its lowest 51 atoms held, in a cell of 1.16 nm² by 25 Å, with a dipole correction. Its k-mesh is 2×2 shifted for structures and 3×3 shifted for energies, which are extrapolated from a Gaussian smearing of 0.2 eV. Each energy had a search for lower electronic states. rev-vdW-DF2's also tested for a magnet, and the other methods have spin only where it found one. Free molecules and solids were relaxed in rev-vdW-DF2 too, in cells and meshes of their own, and each method has one cutoff for them and the slab. Atoms count as bonded within 1.22 times the sum of their covalent radii plus 0.1 Å, and hollows of different stacking aren't told apart. Wavenumbers are with the slab held still, so by the reduced mass the stretch of a bond to one of its atoms is too low, by up to about half where that atom is much the lighter.", "search": "The learned potential PET-MAD relaxed 112 starts, which were made by docking it at random sites. It then tried 96 changes to the lowest. Another learned potential relaxed 144 more starts. DFT relaxed 5 of the proposed structures.", "known_errors": ["Against 9 binding energies of H, O and small molecules on Ru, Rh and Ir, derived from measurements, the mean absolute error was 0.33 eV (29% of the mean size) in rev-vdW-DF2, 0.49 (43%) in r²SCAN+rVV10, 0.33 (29%) in optB88-vdW and 0.29 (25%) in RPBE. In rev-vdW-DF2, all of them were too strong. RPBE's error is mostly that of NH₃ and two alkanes, which it binds too weakly or not at all. In rev-vdW-DF2, 7 differences between them of over 0.2 eV (0.61 on average) were 25% off, and 100% had the right sign. So rev-vdW-DF2 missed our pass mark (0.2 eV and 25%, with differences under 50% off and 85% right in sign). Trends between faces are barely tested. No measured case had a halogen, a precursor or a large ligand, or was on Mo or a compound.", "A random 75 early fragments were searched again, about three times as hard and from another seed. In rev-vdW-DF2 that found a state over 0.1 eV lower (3% of a mean formation energy) in 6 of them, by at most 0.8 eV. The larger ones among them had had about 50 to 65 starts on PET-MAD, where later ones have 112."], "first_starts_that_became_something_else_on_PET-MAD": {"cyclo[CCHCH2CHCH]* + H*": 1}, "adsorption_energy_eV": {"reaction": "CpH(g) → CpH*", "rev-vdW-DF2": -1.98, "r²SCAN+rVV10": -2.3, "optB88-vdW": -1.89, "RPBE": -0.78, "range": "1.52 eV, 87% of their mean size (0.41 eV without RPBE)", "signs": "agree"}, "formation_energy_eV": {"reaction": "5 CH4(g) → CpH* + 7 H2(g)", "rev-vdW-DF2": 4.02, "r²SCAN+rVV10": 4.46, "optB88-vdW": 4.08, "RPBE": 5.72, "range": "1.70 eV, 37% of their mean size (0.44 eV without RPBE)", "signs": "agree"}, "desorption": {"about": "Whole, by detailed balance with an ideal gas, assuming that every collision sticks with no barrier, on 15 sites a nm². It may react sooner. The adsorbate's atoms vibrate harmonically on a rigid slab, with imaginary modes and those under 50 cm⁻¹ raised to that, which understates the entropy of what is loosely bound.", "°C": [200, 300, 400], "rev-vdW-DF2_zero_point_change_on_adsorbing_eV": 0.05, "free_energy_of_adsorption_at_10_Pa_eV": {"rev-vdW-DF2": [-0.51, -0.21, 0.09], "r²SCAN+rVV10": [-0.84, -0.53, -0.24], "optB88-vdW": [-0.42, -0.12, 0.18], "RPBE": [0.69, 0.99, 1.29]}, "log10_rate_constant_per_s": {"rev-vdW-DF2": [-1.5, 2.1, 4.6], "r²SCAN+rVV10": [-4.9, -0.7, 2.2], "optB88-vdW": [-0.5, 2.9, 5.2], "RPBE": [11.3, 12.7, 13.6], "range": [16.2, 13.4, 11.4], "range_without_RPBE": [4.4, 3.6, 3.0]}}, "in_rev-vdW-DF2": {"bonded": "C to 1 Si (×3); C to 1 Ni", "bonds_to_the_slab_Å": {"C1–Si(s)": [1.96], "C3–Si(s)": [1.9], "C5–Ni(s)": [2.12], "C10–Si(s)": [1.91]}, "own_bonds_Å": {"C1–C3": 1.55, "C3–C5": 1.54, "C5–C7": 1.53, "C1–C10": 1.55, "C7–C10": 1.53}, "bader_charge_e": -1.91, "bader_charges_e": {"C1": -0.58, "C3": -0.64, "C5": -0.17, "C7": 0.05, "C10": -0.61}, "work_function_eV": {"clean": 4.92, "with_it": 4.48}, "d_band_centre_of_the_bonded_atoms_when_clean_eV": -2.02, "largest_move_of_a_slab_atom_Å": 0.4, "wavenumbers_cm-1": "144 192 248 313 381 458 581 646 681 712 831 855 895 899 932 971 980 1003 1014 1035 1117 1124 1170 1204 1234 1247 1433 2862 2932 2959 2964 2985 3019", "poses_and_their_eV_above_it_on_the_structures_mesh": [["C to 1 Si (×3); C to 1 Ni", 0.0], ["C to 1 Si (×3); C to 1 Ni", 0.03], ["C to 1 Ni (×2); C to 1 Si (×2)", 0.04], ["C to 1 Si (×3); C to 1 Ni", 0.05], ["C to 1 Si (×2)", 0.16]], "structure_Å": "C1 0.00 0.00 1.54; H2 -0.71 0.21 2.36; C3 0.42 -1.49 1.51; H4 -0.19 -2.14 2.16; C5 1.95 -1.50 1.76; H6 2.32 -2.42 2.22; C7 2.21 -0.20 2.52; H8 1.86 -0.31 3.57; H9 3.27 0.10 2.55; C10 1.32 0.78 1.75; H11 1.18 1.77 2.22; Si(s) -0.93 0.33 -0.15; Si(s) 0.69 -2.09 -0.27; Ni(s) 2.85 -1.38 -0.15; Si(s) 2.13 0.90 0.02"}, "run_times": ["a search for a fragment's poses with the learned potential PET-MAD (101 atoms): 741 s on 16 vCPUs (AMD EPYC).", "relaxations with a learned potential, and not DFT (101 atoms): 9 s on one shared H100.", "rev-vdW-DF2 relaxation of a slab, 6 runs (90 to 101 atoms): 40 to 142 s each on 16 vCPUs (AMD EPYC).", "rev-vdW-DF2 single point on a slab, with a search for lower electronic states, 3 runs (90 to 101 atoms): 27 to 272 s each on 16 vCPUs (AMD EPYC).", "r²SCAN+rVV10 single point on a slab, with a search for lower electronic states, 2 runs (90 to 101 atoms): 126 to 179 s each on 16 vCPUs (AMD EPYC).", "optB88-vdW single point on a slab, with a search for lower electronic states, 2 runs (90 to 101 atoms): 44 to 78 s each on 16 vCPUs (AMD EPYC).", "RPBE single point on a slab, with a search for lower electronic states, 2 runs (90 to 101 atoms): 29 to 78 s each on 16 vCPUs (AMD EPYC).", "rev-vdW-DF2 force constants of an adsorbate by finite differences in the DFT code, 2 runs (101 atoms): 669 to 707 s each on 16 vCPUs (AMD EPYC)."]}